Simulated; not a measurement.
{"formula": "Ba2V2OSe2F2", "space_group": "I4/mmm", "property": "refractive index and optical absorption", "method": {"name": "r²SCAN by independent particles, moved to HSE06's gap, without excitons, local fields, phonons or spin–orbit coupling", "program": "dft", "known_error": "We have no test on magnets, and in our tests on 54 other crystals with direct gaps over 1.2 eV, it missed the refractive index measured below the gap by 3% on average."}, "notes": ["HSE06 can hold up moments and open a false gap in a compound that is really a metal, as many with one d electron or a mixed valence are.", "The onsets share the error of HSE06's gap. In our tests on seven magnetic oxides of Ti or V, HSE06's gap was 0.9 to 2.2 eV wider than the measured one.", "Coordinates of k are in the reciprocal axes of the conventional cell.", "The remaining notes are on the crystal's structure and ground state.", "r²SCAN can choose the wrong magnetic order, or give one to a crystal that really has none."], "caution": "Some of these results are doubtful; see the notes after them.", "values": {"refractive_index_at_long_wavelengths": 2.19, "electronic_permittivity": 4.81, "refractive_index_at_589_nm": 2.29, "refractive_index_at_589_nm_by_polarisation": {"across c": 2.36, "along c": 2.16}, "birefringence_at_long_wavelengths": 0.144, "birefringence_at_589_nm": 0.195, "abbe_number": null, "onset_of_direct_absorption_at_1_per_μm_eV": 3.21, "onset_above_band_gap_eV": 1.38, "onset_of_direct_absorption_at_10_per_μm_eV": 3.42, "direct_absorption_at_589_nm_per_μm": 0, "efficiency_of_an_ideal_solar_cell_0.5_μm_thick_by_direct_absorption_percent": 2.8}, "structure": {"cell": {"a": 4.222, "c": 19.277}, "sites": [["Ba", "4e", 0, 0, 0.1686], ["V", "4c", 0, 0.5, 0], ["O", "2a", 0, 0, 0], ["Se", "4e", 0, 0, 0.4113], ["F", "4d", 0, 0.5, 0.25]], "relaxed_in": "r²SCAN", "starting_structure": "a calculated one from the Open Quantum Materials Database"}, "ground_state": {"method": "r²SCAN", "program": "dft", "energy_above_hull_meV_per_atom": 2, "magnetic_order": "antiferromagnetic"}, "notes_on_the_results": {"notes": ["Every transition is moved up by 1.38 eV, which makes the least direct gap 2.59 eV, as in HSE06. The band gap in HSE06 is 1.83 eV, and without phonons nothing is absorbed between the two.", "The transition across r²SCAN's least direct gap, at a point near k = (0.5, 0.23, 0.42), is forbidden or nearly so: its Kane energy 2|p|²/m is under 0.01 eV. No transition at that point up to 3.0 eV higher has a mean Kane energy of 1 eV.", "Direct absorption that is under 1 per μm, but can still matter in a thick piece, begins at the least direct gap of 2.59 eV.", "The polarisations' onsets lie close together: their spread, from where one reaches 1 per μm to where all do, is 0.07 eV.", "Up to 10 eV, the mean ε₂, smoothed by 0.1 eV, has 5 peaks, of which the lowest in energy and the most prominent are 2.4 at 4.1 eV, 3.0 at 4.6 eV, 6.7 at 6.8 eV and 6.4 at 8.2 eV.", "The mean index rises by 0.0969 from 656 to 486 nm, for an Abbe number of 13.3, which doesn't count, since the crystal absorbs at or near those wavelengths.", "Sunlight (AM1.5G) offers 18.7 mA/cm² above the band gap of 1.83 eV, of which a film 500 nm thick on a mirror, with no reflection at its front, absorbs 2.1 by direct transitions. With only the radiative loss of a perfect absorber with that gap, a film's efficiency would be 2.8%. With so indirect a gap a real film also absorbs with a phonon's help, as silicon does, and could be far more efficient. That is as uncertain as the absorption near the edge.", "The shift exceeds the gap that it corrects, so the strength of the absorption near the edge is uncertain. Where that absorption is strong, the index is uncertain too, even at long wavelengths. In a magnet one shift for all transitions is crude, and those within an ion's own shell, which colour many such crystals, are missing.", "The remaining notes are on the crystal's structure and ground state.", "Without a U, the gap in r²SCAN of a compound with moments on an open d shell can be several times too narrow."]}, "run_times": {"this_property": ["HSE06 single point with band energies (9 atoms, 75 k-points, bands at 6 k-points, spin-polarised): 52 s on 16 vCPUs (AMD EPYC).", "r²SCAN single point with independent-particle optics (9 atoms, 243 k-points, 103 bands, k·p interpolation between the k-points, spin-polarised): 1.9 min on 4 vCPUs (AMD EPYC).", "r²SCAN single point with independent-particle optics (9 atoms, 243 k-points, 1 k-point for the optics, 34 empty bands, spin-polarised): 85 s on 4 vCPUs (AMD EPYC).", "Together these used 27 vCPU-minutes."]}}